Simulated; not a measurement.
{"material": "amorphous SiO₂/largely crystalline HfO₂ with an oxide layer of 75% Y and 25% Eu", "family": "dipole layers between amorphous silica and largely crystalline hafnia", "design": {"dopant": "Y", "codopant": "Eu", "share": 25}, "added_cations_1e14_per_cm2": {"Eu": 1.81, "Y": 5.44}, "method": "Learned potentials made this structure. NEP89 quenched the two films, and PET-MAD relaxed them, and then, with every mass set to 25 u, melted the middle of the stack at 5000 K, held it at 3200 K for 4.5 ps, cooled it to 1400 K in 9 ps and then to 100 K, and relaxed it. r²SCAN in VASP at 420 eV (PAW, Γ point, dipole correction) then relaxed it for up to 12 steps, towards 0.12 eV/Å. Atoms tagged 0 stayed where the potentials put them, and those tagged 2 moved as one body. A threshold shift is the vacuum step of a blank, which is the same stack with a layer of HfO₂, less this stack's. The learned potential is poor for open 4f shells, so it melted Y in place of Eu, and only the DFT relaxation tells the two apart. There Eu is trivalent, with its 4f electrons held in the core, so their levels are left out of the gap. Our DFT code has no PAW file of Eu, Gd or Yb with 4f in the core, so VASP calculated these cells. The undoped ones are our DFT code's.", "check_against_measurements": "This method missed its check: for six elements, differences between mean shifts were 0.32 V off, where 0.25 was allowed and predicting no change gives 0.44. That supports a large change's direction, and not its size. The other quantities are unchecked. No measured shift was compared for Eu. Measured with Y alone, in other stacks: −0.14 V for 0.1 nm of its oxide, and −0.22 V for 0.7 nm (Zheng et al., IEEE Transactions on Electron Devices, 2022).", "limits": "There is no silicon channel, gate metal or fixed charge, and the layer was put at the interface by hand. The potentials have no explicit long-range electrostatics. PET-MAD's energies favour large dipoles more than r²SCAN's do, so it probably exaggerates differences between layers. The slab's free faces can set its gap. The melt's height is fixed by an assumed volume for each oxide, which the added thickness mostly repeats.", "note": "This is one small glass. Its step scatters from glass to glass by 0.6 to 1.2 V, depending on the layer, so only the mean of many is a prediction. A state's shares are of its weight inside VASP's PAW spheres, and another division would give other shares.", "zero_of_the_shifts": "The blank only adds HfO₂ to HfO₂, which should shift nothing, yet its vacuum step lies 0.26 ± 0.05 V from that of the stack with no layer, for an unknown cause. So the zero of these shifts is unsure by about that much, and those from the blank were mostly more negative than the measured ones.", "threshold_shift_of_all_cells_V": {"mean": -0.601, "standard_error": 0.073, "cells": 128, "mean_from_the_stack_with_no_layer": -0.336}, "r2SCAN": {"vacuum_step_hafnia_less_silica_eV": -0.818, "slab_gap_eV": 4.37, "highest_filled_state_shares": {"Si": 0.0, "O": 0.9, "Hf": 0.05, "Y": 0.04, "Eu": 0.0}, "lowest_empty_state_shares": {"Si": 0.0, "O": 0.14, "Hf": 0.86, "Y": 0.0, "Eu": 0.0}, "threshold_shift_V": -0.554, "largest_force_left_eV_per_angstrom": 0.063, "dopants": {"Eu": {"effective_coordination_number": 4.31, "oxygen_bond_angstrom": 2.282, "share_of_its_oxygens_on_Si": 0.89, "share_of_its_oxygens_on_Hf": 0.11}, "Y": {"effective_coordination_number": 5.52, "oxygen_bond_angstrom": 2.295, "share_of_its_oxygens_on_Si": 0.54, "share_of_its_oxygens_on_Hf": 0.46}}, "Si_O_Si_bridges": 39, "oxygens_on_one_Si": 18, "O_O_bonds": 0}, "structure_from_the_learned_potentials": {"cell_angstrom": [10.5, 10.5, 29.0], "elements": "Si Si Si O Si O Si O O O O Si Si Si Si O O Si O Si Si O O Si O Si O O Si O O Si O Si O Si Si O Si Si Si O O O O O O O O Si O O O O Si O O O O O O O O O O O O O O O O O O Hf Hf O O O O O O O O O Hf O O O O O O O O Hf O O O Hf O Hf O O Hf O Hf Hf Hf O O O Hf O O Hf Hf O O Hf O O Hf Hf O O O Hf Hf O O Hf Hf O Hf O O O O Hf Hf O O Hf O O Y O Y O O O Y O O Eu Eu Y Y Y O O O O O O", "tags": "10111100011101110101110110100110100001000111000001010100100100000101011121111211211122212221211122121122112222222211222211212111121121211212122111111111111111111111", "positions_angstrom": [[5.384, 9.99, 13.853], [4.583, 10.281, 6.048], [4.355, 6.77, 10.523], [6.381, 9.347, 12.805], [8.399, 6.418, 14.349], [8.344, 3.746, 10.024], [7.96, 3.932, 8.434], [3.571, 0.845, 5.29], [2.392, 4.998, 7.552], [0.104, 2.878, 11.114], [5.745, 6.78, 9.624], [9.917, 8.244, 12.166], [2.43, 1.911, 5.807], [4.009, 4.21, 12.335], [4.905, 1.852, 10.359], [3.456, 0.905, 10.034], [4.439, 0.126, 7.651], [1.142, 2.883, 12.379], [9.932, 1.533, 7.307], [9.05, 2.49, 10.797], [7.472, 0.798, 15.549], [3.994, 8.22, 11.06], [4.771, 2.489, 8.829], [2.774, 0.916, 13.637], [4.454, 5.617, 11.689], [3.667, 1.329, 8.453], [3.173, 6.246, 9.577], [2.744, 3.464, 5.379], [8.448, 7.494, 6.605], [1.001, 8.077, 12.256], [2.376, 3.962, 12.323], [3.612, 7.319, 6.335], [4.071, 0.137, 13.02], [7.721, 10.218, 5.867], [0.664, 5.128, 5.686], [2.115, 6.365, 8.384], [6.062, 6.389, 8.074], [8.233, 2.006, 12.105], [2.249, 4.91, 5.928], [8.604, 1.15, 8.16], [9.87, 1.815, 5.703], [4.847, 9.089, 15.089], [8.972, 1.116, 9.771], [9.337, 8.06, 10.572], [9.361, 3.34, 5.365], [0.924, 1.578, 5.238], [7.606, 2.42, 7.975], [9.434, 7.773, 7.883], [8.337, 8.736, 5.565], [10.358, 7.93, 9.231], [4.711, 6.505, 7.214], [6.129, 0.914, 10.611], [7.852, 10.403, 7.479], [8.536, 10.184, 15.181], [9.651, 4.77, 6.109], [9.295, 4.494, 7.682], [0.921, 9.124, 9.44], [6.132, 10.405, 5.522], [3.072, 6.178, 5.279], [8.956, 7.269, 13.047], [4.128, 8.732, 5.749], [7.008, 7.414, 7.299], [8.808, 6.131, 5.775], [6.715, 4.896, 8.063], [2.352, 7.602, 7.345], [1.83, 10.338, 14.382], [8.712, 0.802, 5.123], [1.876, 1.376, 12.317], [2.51, 1.845, 7.434], [6.17, 0.873, 14.462], [9.566, 9.824, 12.497], [0.68, 6.514, 9.118], [8.636, 1.734, 23.803], [0.583, 8.755, 18.468], [8.346, 10.316, 19.767], [4.321, 10.303, 18.076], [1.887, 6.87, 18.058], [8.605, 3.485, 21.849], [9.903, 7.007, 18.259], [9.67, 10.36, 18.255], [0.951, 8.72, 23.877], [9.832, 8.738, 20.279], [9.772, 5.136, 20.175], [9.421, 3.499, 17.991], [4.76, 5.222, 22.333], [8.639, 8.726, 23.813], [8.603, 10.473, 21.857], [1.437, 3.186, 18.927], [5.88, 3.475, 22.036], [3.39, 1.726, 23.815], [8.608, 6.984, 21.847], [7.148, 1.426, 19.745], [0.635, 6.978, 22.047], [3.177, 3.662, 19.752], [5.623, 5.125, 16.274], [7.363, 5.448, 19.397], [3.391, 8.717, 23.803], [7.349, 6.975, 23.429], [1.74, 0.426, 18.61], [10.016, 5.23, 22.334], [1.145, 4.774, 16.542], [6.452, 3.341, 18.437], [7.344, 3.48, 23.429], [3.356, 6.956, 21.855], [8.531, 7.046, 19.753], [3.328, 10.25, 19.778], [10.016, 8.725, 22.346], [3.35, 10.479, 21.858], [3.351, 3.466, 21.849], [3.389, 5.213, 23.809], [10.016, 1.728, 22.341], [0.949, 1.728, 23.871], [0.946, 5.228, 23.867], [7.347, 10.477, 23.437], [3.359, 7.007, 19.584], [0.283, 2.912, 13.743], [0.628, 3.478, 22.051], [2.1, 10.473, 23.446], [6.2, 8.723, 23.861], [0.629, 10.475, 22.063], [8.189, 3.403, 19.64], [5.65, 5.191, 18.271], [6.195, 5.226, 23.858], [4.504, 8.652, 20.274], [8.636, 5.234, 23.8], [0.666, 5.197, 18.598], [5.56, 1.469, 18.231], [0.469, 1.672, 16.307], [1.292, 9.014, 16.634], [2.099, 6.97, 23.44], [5.182, 7.133, 15.846], [2.057, 5.382, 20.066], [4.759, 1.727, 22.339], [2.054, 8.642, 19.832], [6.197, 1.733, 23.862], [4.218, 1.76, 20.039], [9.66, 1.807, 20.144], [4.767, 8.721, 22.336], [0.157, 1.712, 18.281], [5.875, 10.476, 22.052], [8.113, 4.815, 13.985], [2.1, 3.474, 23.438], [5.881, 6.972, 22.038], [4.63, 5.288, 20.198], [9.825, 3.892, 15.571], [4.738, 2.974, 11.504], [1.374, 6.945, 15.838], [8.164, 2.268, 15.159], [3.415, 6.387, 15.299], [4.749, 4.045, 13.762], [3.604, 4.021, 15.837], [6.944, 0.714, 17.045], [7.386, 8.63, 19.421], [2.282, 9.43, 11.095], [10.226, 0.622, 14.36], [7.659, 10.142, 11.378], [6.857, 3.14, 13.564], [2.711, 0.425, 16.508], [7.058, 7.057, 15.001], [9.738, 6.209, 15.295], [3.74, 4.488, 18.041], [3.064, 2.04, 14.715], [4.841, 7.098, 17.899], [4.176, 2.172, 17.007]]}, "structure_after_r2SCAN": {"cell_angstrom": [10.5, 10.5, 29.0], "elements": "Si Si Si O Si O Si O O O O Si Si Si Si O O Si O Si Si O O Si O Si O O Si O O Si O Si O Si Si O Si Si Si O O O O O O O O Si O O O O Si O O O O O O O O O O O O O O O O O O Hf Hf O O O O O O O O O Hf O O O O O O O O Hf O O O Hf O Hf O O Hf O Hf Hf Hf O O O Hf O O Hf Hf O O Hf O O Hf Hf O O O Hf Hf O O Hf Hf O Hf O O O O Hf Hf O O Hf O O Y O Y O O O Y O O Eu Eu Y Y Y O O O O O O", "tags": "10111100011101110101110110100110100001000111000001010100100100000101011121111211211122212221211122121122112222222211222211212111121121211212122111111111111111111111", "positions_angstrom": [[5.411, 9.995, 13.733], [4.583, 10.281, 6.048], [4.381, 6.778, 10.523], [6.423, 9.341, 12.704], [8.331, 6.38, 14.265], [8.313, 3.725, 10.026], [7.96, 3.932, 8.434], [3.571, 0.845, 5.29], [2.392, 4.998, 7.552], [0.129, 2.916, 10.987], [5.752, 6.822, 9.607], [9.878, 8.101, 12.113], [2.43, 1.911, 5.807], [4.067, 4.178, 12.245], [4.954, 1.795, 10.33], [3.5, 0.872, 10.027], [4.439, 0.126, 7.651], [1.176, 2.934, 12.243], [9.932, 1.533, 7.307], [9.072, 2.48, 10.77], [7.516, 0.743, 15.465], [4.014, 8.185, 11.16], [4.771, 2.489, 8.829], [2.821, 0.939, 13.462], [4.545, 5.562, 11.596], [3.667, 1.329, 8.453], [3.174, 6.309, 9.573], [2.744, 3.464, 5.379], [8.448, 7.494, 6.605], [0.94, 7.812, 12.297], [2.433, 3.978, 12.154], [3.612, 7.319, 6.335], [4.16, 0.22, 12.87], [7.721, 10.218, 5.867], [0.664, 5.128, 5.686], [2.115, 6.365, 8.384], [6.062, 6.389, 8.074], [8.315, 1.947, 12.095], [2.249, 4.91, 5.928], [8.604, 1.15, 8.16], [9.87, 1.815, 5.703], [4.81, 9.085, 14.93], [9.005, 1.109, 9.751], [9.31, 7.94, 10.523], [9.361, 3.34, 5.365], [0.924, 1.578, 5.238], [7.606, 2.42, 7.975], [9.434, 7.773, 7.883], [8.337, 8.736, 5.565], [10.353, 7.87, 9.224], [4.711, 6.505, 7.214], [6.212, 0.881, 10.505], [7.852, 10.403, 7.479], [8.563, 10.126, 15.055], [9.651, 4.77, 6.109], [9.295, 4.494, 7.682], [0.905, 9.058, 9.495], [6.132, 10.405, 5.522], [3.072, 6.178, 5.279], [8.82, 7.201, 12.934], [4.128, 8.732, 5.749], [7.008, 7.414, 7.299], [8.808, 6.131, 5.775], [6.715, 4.896, 8.063], [2.352, 7.602, 7.345], [1.906, 10.272, 14.106], [8.712, 0.802, 5.123], [1.885, 1.421, 12.178], [2.51, 1.845, 7.434], [6.209, 0.84, 14.387], [9.649, 9.722, 12.365], [0.667, 6.457, 9.089], [8.609, 1.768, 23.556], [0.56, 8.776, 18.246], [8.343, 10.36, 19.521], [4.319, 10.337, 17.88], [1.866, 6.898, 17.845], [8.579, 3.519, 21.601], [9.895, 7.036, 18.05], [9.692, 10.401, 18.036], [0.924, 8.754, 23.629], [9.818, 8.776, 20.037], [9.753, 5.164, 19.941], [9.426, 3.504, 17.776], [4.733, 5.256, 22.086], [8.612, 8.76, 23.565], [8.576, 10.508, 21.609], [1.423, 3.218, 18.729], [5.853, 3.51, 21.789], [3.363, 1.761, 23.568], [8.582, 7.018, 21.6], [7.153, 1.472, 19.56], [0.609, 7.013, 21.8], [3.142, 3.69, 19.55], [5.596, 5.146, 16.104], [7.361, 5.491, 19.151], [3.364, 8.752, 23.556], [7.323, 7.01, 23.182], [1.746, 0.46, 18.41], [9.989, 5.264, 22.087], [1.153, 4.797, 16.363], [6.467, 3.364, 18.228], [7.317, 3.514, 23.182], [3.33, 6.99, 21.608], [8.508, 7.091, 19.521], [3.31, 10.277, 19.56], [9.989, 8.759, 22.099], [3.323, 10.513, 21.611], [3.324, 3.501, 21.602], [3.362, 5.247, 23.562], [9.989, 1.762, 22.094], [0.922, 1.762, 23.624], [0.919, 5.262, 23.62], [7.32, 10.512, 23.19], [3.328, 7.045, 19.367], [0.316, 3.007, 13.598], [0.601, 3.512, 21.803], [2.074, 10.508, 23.199], [6.173, 8.757, 23.613], [0.602, 10.509, 21.816], [8.193, 3.438, 19.414], [5.634, 5.194, 18.091], [6.168, 5.261, 23.611], [4.469, 8.68, 20.042], [8.609, 5.268, 23.553], [0.657, 5.237, 18.391], [5.559, 1.499, 18.063], [0.548, 1.689, 16.131], [1.272, 9.041, 16.41], [2.072, 7.004, 23.193], [5.131, 7.118, 15.687], [2.044, 5.411, 19.838], [4.732, 1.761, 22.092], [2.042, 8.676, 19.584], [6.17, 1.767, 23.615], [4.208, 1.792, 19.812], [9.661, 1.831, 19.918], [4.74, 8.756, 22.089], [0.181, 1.735, 18.087], [5.848, 10.511, 21.805], [8.054, 4.773, 13.925], [2.073, 3.508, 23.19], [5.855, 7.006, 21.791], [4.604, 5.314, 19.974], [9.829, 3.896, 15.432], [4.833, 2.912, 11.49], [1.345, 6.97, 15.606], [8.213, 2.208, 15.076], [3.385, 6.388, 15.106], [4.761, 4.026, 13.69], [3.557, 4.033, 15.684], [6.978, 0.661, 16.96], [7.393, 8.673, 19.184], [2.218, 9.348, 11.25], [10.248, 0.639, 14.197], [7.713, 10.08, 11.283], [6.838, 3.077, 13.514], [2.745, 0.426, 16.323], [7.017, 7.064, 14.909], [9.698, 6.204, 15.167], [3.744, 4.456, 17.848], [3.025, 2.055, 14.556], [4.796, 7.093, 17.711], [4.241, 2.174, 16.778]]}, "run_times": ["melt and quench of 2 cells with the learned potential PET-MAD, 64 runs (164 atoms): 2,312 to 5,777 s each on 4 vCPUs (AMD EPYC, Intel Xeon).", "r²SCAN relaxation in VASP, 128 runs (164 atoms): 1,114 to 4,416 s each on 16 vCPUs (AMD EPYC, Intel Xeon).", "HSE06 single point in VASP, 4 runs (164 atoms): 1,417 to 2,151 s each on 16 vCPUs (AMD EPYC)."]}